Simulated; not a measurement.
{"kind": "a ferroelectric domain wall's energy and its barrier to moving", "material": "ZrO₂", "phase": "the polar orthorhombic phase (Pca2₁), with its long axis a, its polar and spacer layers of oxygen stacked along b, and its polar axis c. Its non-polar parent is taken as the cubic fluorite", "condition": "a bulk crystal strained across its polar axis, by +1% in both directions, with c relaxed, as in a film", "wall": "180° wall on (100), with the tetragonal pattern reversed and the polar layers in register", "domains": "B is A under the operation (a,b,−c) about a cation's site of the cubic fluorite. The tetragonal pattern is the oxygen columns' alternating shift along a.", "route": "As the wall moves, the threefold oxygens pass through the cations' plane, into the next tetrahedron along c.", "method": "Plane-wave PAW DFT at 0 K, with no applied field and no zero-point energy, in our DFT code, whose builds are named with the runs below. The main method is r²SCAN+rVV10, on whose forces the structures were relaxed. The periodic cell has 120 sites and two walls, and is 53 Å long. Its first two vectors are the single domain's, and its third was free, under that domain's own stress, so that the energies are enthalpies. The two domains were joined at a plane and relaxed, from 1 start. The learned potential PET-MAD then relaxed 15 shaken or shifted copies of one wall, and DFT tried 2 of the other forms that it found. The step is a climbing elastic band of 7 images, on which one wall moves by 2.66 Å to its next like place, everywhere at once. PET-MAD relaxed 4 starting paths, and DFT 1 of them, with steps that the potential proposed. For those starts and steps, a rough term for long-range electric fields was added to the potential. All that was done again in r²SCAN and PBEsol, each from its own relaxed crystal. The values in LDA and HSE06 are single points on the main method's structures, stretched to each one's own lattice, which tend to agree better than separate relaxations would. VASP 6.6.1 repeated the main method's points, with its own PAW potentials at 600 eV. Our DFT code's energies are on a 4×4×1 k-mesh through Γ, where the relaxations had it shifted, at a cutoff of 540 eV (510 in HSE06). Its search for lower electronic states was on for each of those points, which were closed shells, without spin. A real wall moves far more easily, by small nuclei and with the help of heat.", "numerical_checks": "In a few early wurtzites and PbTiO₃, VASP's wall energies and barriers on the same structures lay within 3% of these. In 19 walls a search three times as wide changed no energy by over 0.1%, and lowered no barrier by over 3.4 mJ/m² (7%). In short cells of 17 wurtzites and PbTiO₃ the RPA's wall energies lay 3 to 14% over r²SCAN's, and its barriers within 9%. In AgI, CuI and CuBr its energies were 25 to 290% higher, and its barriers up to 41%. In nine fluorites its energies lay within 3%, but for the Pbca wall's, which were about 10 mJ/m² (35 to 71%) lower, and its barriers were up to 54% higher. In longer cells GaN's values moved by under 1%, and the energy and barrier of PbTiO₃'s 90° wall by 1.5 and 11%.", "series": ["The 180° wall on (100), with the tetragonal pattern reversed and the polar layers in register, moving so that the threefold oxygens pass through the cations' plane, into the next tetrahedron along c, in bulk ZrO₂ that is strained across its polar axis, changing the biaxial strain"], "lab_check": "No measured wall energy, barrier or binding energy was found for HfO₂ or ZrO₂, so these values are unchecked. Of the first twelve 180° walls calculated in Hf₀.₅Zr₀.₅O₂, the main method's lowest is the one that is locally Pbca, which is the one that has been imaged (PMC8814215). That is a weak test, since earlier calculations agree. A preprint's line scans find more La at two of HfO₂'s walls than in the domains (arXiv:2603.15041), and our mark, set beforehand, was that La paired with a vacancy binds by over 0.05 eV at more than half of the walls. It does so at four of the six that were calculated, one of them by only 0.07 eV, and the other two give no binding, since the vacancy hops. That too is weak, as it tests only a sign, and our rule for telling a hop was settled after those runs.", "wall_energy_mJ_per_m2": {"r²SCAN+rVV10": 273.3, "r²SCAN": 301.5, "PBEsol": 269.1, "LDA": 259.9, "HSE06": 334.7, "r²SCAN+rVV10 in VASP": 277.7}, "energy_of_the_higher_form_that_the_plain_join_relaxed_to_mJ_per_m2": {"r²SCAN+rVV10": 283.9, "LDA": 274.0, "HSE06": 340.2, "r²SCAN+rVV10 in VASP": 287.9}, "barrier_to_one_step_mJ_per_m2": {"r²SCAN+rVV10": 19.4, "r²SCAN": 18.4, "PBEsol": 22.1, "LDA": 26.2, "HSE06": 21.3, "r²SCAN+rVV10 in VASP": 19.3}, "agreement": "The methods agree on the sign of the wall's energy, and span 22% of the largest value. The methods agree on the sign of the barrier, and span 30% of the largest value.", "frame": "The wall lies in the xy plane, with the domain A above it and B below, and a step moves it upwards, so that B grows. From the non-polar parent, A's cations are shifted against its anions towards +x, and B's towards −x, and at a 90° wall both towards +z as well. A row is a line of atoms along x.", "in_r²SCAN+rVV10": {"single_domain": {"lattice_Å": {"a": 5.324, "b": 5.111, "c": 5.052}, "tensile_stress_GPa": {"a": 4.2, "b": 4.4, "c": 0.0}, "change_of_polarisation_as_the_wall_passes_by_Berry_phases_µC_per_cm2": 135.7}, "expansion_across_the_wall_pm": -8, "offset_of_A's_cation_lattice_from_B's_along_x_and_y_pm": [-19, 0], "rows_across_the_wall": {"columns": "element, height above the wall (Å), shift along x (Å) from the middle of its four cations in the cubic parent", "rows": ["O -8.0 0.563", "O -8.0 0.003", "O -5.3 0.580", "O -5.3 0.001", "O -2.7 0.659", "O -2.7 -0.014", "O 0.0 -1.263", "O 0.0 0.000", "O 2.7 -0.659", "O 2.7 0.014", "O 5.3 -0.580", "O 5.3 -0.001", "O 8.0 -0.563", "O 8.0 -0.003"]}, "bonds_and_charges": {"about": "An ion's neighbours are the counter-ions within 1.27 times the mean of its three shortest bonds.", "in_a_domain": {"Zr": {"ions_by_number_of_neighbours": {"7": 4}, "shortest_mean_longest_bond_Å": [2.044, 2.17, 2.283], "least_and_most_Bader_charge": [2.69, 2.69]}, "O": {"least_and_most_Bader_charge": [-1.35, -1.34]}}, "within_2.9_Å_of_the_wall": {"O": {"least_and_most_Bader_charge": [-1.36, -1.32]}, "Zr": {"ions_by_number_of_neighbours": {"7": 4}, "shortest_mean_longest_bond_Å": [2.033, 2.181, 2.362], "least_and_most_Bader_charge": [2.68, 2.68]}}, "the_same_at_the_top_of_the_step": {"Zr": {"ions_by_number_of_neighbours": {"6": 1, "7": 3}, "shortest_mean_longest_bond_Å": [2.02, 2.171, 2.333], "least_and_most_Bader_charge": [2.68, 2.69]}, "O": {"least_and_most_Bader_charge": [-1.35, -1.32]}}}, "step": {"wall's_area_in_the_cell_Å2": 25.8, "images'_energies_meV": [0, 11, 27, 31, 24, 31, 26, 10, 0], "share_of_the_step's_dipole_by_formal_charges": [0.0, 0.12, 0.22, 0.3, 0.51, 0.7, 0.79, 0.89, 1.0], "furthest_move": "O, by 0.70 Å", "order": "The cell's 2 moving rows go partly out of step.", "field_that_would_tilt_every_image_below_the_start_to_first_order_MV_per_cm": 2.1}}, "in_r²SCAN": {"lattice_Å": {"a": 5.339, "b": 5.122, "c": 5.068}, "tensile_stress_GPa": {"a": 3.9, "b": 4.3, "c": 0.0}, "change_of_polarisation_as_the_wall_passes_by_Berry_phases_µC_per_cm2": 139.8}, "in_PBEsol": {"lattice_Å": {"a": 5.309, "b": 5.101, "c": 5.039}, "tensile_stress_GPa": {"a": 4.1, "b": 4.3, "c": 0.0}, "change_of_polarisation_as_the_wall_passes_by_Berry_phases_µC_per_cm2": 135.2}, "band_edges": {"about": "On the k-mesh, with the potentials lined up in the middles of the domains.", "r²SCAN+rVV10": {"gap_of_a_single_domain_eV": 4.396, "gap_of_the_cell_with_walls_eV": 4.105, "shifts_of_its_valence_and_conduction_edges_eV": [0.19, -0.11]}, "HSE06": {"gap_of_a_single_domain_eV": 5.519, "gap_of_the_cell_with_walls_eV": 5.221, "shifts_of_its_valence_and_conduction_edges_eV": [0.18, -0.12]}}, "structure_in_r²SCAN+rVV10": {"about": "The atoms within 5.5 Å of the plane where the domains were joined, in Å.", "cell": [[5.052, 0.0, 0.0], [0.0, 5.111, 0.0], [-0.071, -0.08, 53.09]], "atoms": ["Zr 0.094 -0.077 -5.123", "Zr 2.614 2.648 -5.452", "O 1.357 3.648 -3.869", "O 3.883 3.659 -4.063", "O -0.582 0.917 -3.305", "O 1.928 0.923 -4.587", "Zr 0.100 2.652 -2.465", "Zr 2.616 -0.081 -2.796", "O 1.344 4.065 -1.249", "O 3.870 4.006 -1.392", "O -0.467 1.696 -0.598", "O 1.975 1.679 -1.956", "Zr 0.112 -0.100 0.174", "Zr 2.605 2.635 -0.151", "O 1.255 3.433 1.332", "O 3.781 3.753 1.332", "O 0.244 0.774 2.073", "O 2.266 0.774 0.592", "Zr -0.095 2.635 2.816", "Zr 2.398 -0.101 2.490", "O 1.166 4.064 3.913", "O 3.692 4.005 4.057", "O 0.535 1.678 4.621", "O 2.977 1.695 3.262", "Zr -0.106 -0.082 5.461", "Zr 2.410 2.651 5.130"]}, "run_times": ["r²SCAN+rVV10 relaxation of the unit cell in our DFT code, with starts or steps proposed by the learned potential PET-MAD, and its Berry phases, 2 runs (12 atoms): 42 to 116 s each on 8 vCPUs (AMD EPYC).", "r²SCAN+rVV10 relaxations and elastic bands of a clean wall in our DFT code, with starts or steps proposed by the learned potential PET-MAD and a rough term for long-range fields (120 atoms): 1,502 s on 16 vCPUs (AMD EPYC).", "r²SCAN+rVV10 single points in our DFT code, with a search for lower electronic states (120 atoms): 652 s on 16 vCPUs (AMD EPYC).", "LDA relaxation of the unit cell in our DFT code, with starts or steps proposed by the learned potential PET-MAD, and its Berry phases, 2 runs (12 atoms): 42 to 49 s each on 8 vCPUs (AMD EPYC).", "LDA single points in our DFT code, with a search for lower electronic states (120 atoms): 132 s on 16 vCPUs (AMD EPYC).", "HSE06 relaxation of the unit cell in our DFT code, with starts or steps proposed by the learned potential PET-MAD, 2 runs (12 atoms): 51 to 88 s each on 8 vCPUs (AMD EPYC).", "HSE06 single points in our DFT code, with a search for lower electronic states (120 atoms): 105 s on one H200.", "r²SCAN relaxation of the unit cell in our DFT code, with starts or steps proposed by the learned potential PET-MAD, and its Berry phases, 2 runs (12 atoms): 49 to 115 s each on 8 vCPUs (AMD EPYC).", "r²SCAN relaxations and elastic bands of a clean wall in our DFT code, with starts or steps proposed by the learned potential PET-MAD and a rough term for long-range fields (120 atoms): 2,245 s on 16 vCPUs (AMD EPYC).", "r²SCAN single points in our DFT code, with a search for lower electronic states (120 atoms): 696 s on 16 vCPUs (AMD EPYC).", "PBEsol relaxation of the unit cell in our DFT code, with starts or steps proposed by the learned potential PET-MAD, and its Berry phases, 2 runs (12 atoms): 51 to 111 s each on 8 vCPUs (AMD EPYC).", "PBEsol relaxations and elastic bands of a clean wall in our DFT code, with starts or steps proposed by the learned potential PET-MAD and a rough term for long-range fields (120 atoms): 1,340 s on 16 vCPUs (AMD EPYC).", "PBEsol single points in our DFT code, with a search for lower electronic states (120 atoms): 174 s on 16 vCPUs (AMD EPYC)."]}